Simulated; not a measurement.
{"formula": "Na4LiPa3Se8", "space_group": "R-3m", "property": "band gap", "method": {"name": "HSE06, without phonons or spin–orbit coupling", "program": "dft", "known_error": "In our tests HSE06 and r²SCAN disagreed on which magnets are half-metals, as on Co₂MnSi and Co₂FeSi, and we have no test of one spin's gap against measurement."}, "notes": ["HSE06 exaggerates a metal's splitting of the spins, and can make a half-metal of one that really has no such gap, or no moments.", "The calculation keeps the crystal's symmetry, so it could miss a gap that needs orbitals or charges to order, or atoms to pair.", "The remaining notes are on the crystal's structure and ground state.", "Few compounds of Pa have been made, so a missing competing phase is likelier than usual.", "A partly filled 5f shell has several states in r²SCAN, and a calculation can end in one that is up to 0.1 eV per atom above the lowest, with another gap and another ranking of the magnetic orders.", "r²SCAN puts the filled 5f levels of protactinium too high and the empty ones too low, which can close a gap, and then makes its magnetic order unreliable.", "r²SCAN+rVV10 can give a metal moments that are too large, or that the real one lacks, and can choose the wrong order."], "caution": "Some of these results are doubtful; see the notes after them.", "values": {"band_gap_eV": 0.0, "gap_of_one_spin_eV": 2.86}, "structure": {"cell": {"a": 8.243, "c": 20.703}, "sites": [["Na", "3a", 0, 0, 0], ["Na", "9e", 0.5, 0, 0], ["Li", "3b", 0, 0, 0.5], ["Pa", "9d", 0.5, 0, 0.5], ["Se", "6c", 0, 0, 0.2469], ["Se", "18h", 0.166, 0.834, 0.0889]], "relaxed_in": "r²SCAN+rVV10", "starting_structure": "a calculated one from the Alexandria database"}, "ground_state": {"method": "r²SCAN+rVV10", "program": "dft", "energy_above_hull_meV_per_atom": 34, "band_gap_eV": 0.0, "band_gap_with_spin_orbit_eV": 0.0, "magnetic_order": "ferromagnetic", "kind_of_order_is_decided_in_this_method": false}, "notes_on_the_results": {"notes": ["It is a half-metal in HSE06: the minority spin has a gap of 2.86 eV, with the Fermi level about 2.6 eV above the gap's lower edge.", "HSE06's state is the lower of two that were found with the d or f orbitals filled differently, by 10 meV per atom.", "In r²SCAN+rVV10 it is a half-metal too.", "The remaining notes are on the crystal's structure and ground state.", "The ground state's moments on protactinium are the spins alone, without the orbital moments that spin–orbit coupling brings. The real moments on protactinium, and their order, may be quite different, or they may vanish.", "The magnetic order is undecided, since the lowest states are too close to rank with confidence.", "Spin–orbit coupling takes the ground state's density of states at the Fermi level from 0.42 to 0.50 per eV per atom."]}, "run_times": {"this_property": ["HSE06 single point with band energies (16 atoms, 50 k-points, bands at 5 k-points, spin-polarised): 13 min on 16 vCPUs (Intel Xeon).", "HSE06 single point with band energies (16 atoms, 50 k-points, bands at 5 k-points, spin-polarised): 5.8 min on 32 vCPUs (Intel Xeon).", "PBEsol+U single point, 3 runs (16 atoms, 9 k-points, spin-polarised): 47 to 82 s each on 4 vCPUs (Intel Xeon), summing to 3.0 min.", "PBEsol+U search for the lowest filling of the orbitals (16 atoms, 9 k-points, spin-polarised, light settings): 21 min on 4 vCPUs (Intel Xeon).", "Together these used 8.2 vCPU-hours."]}}